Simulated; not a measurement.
{"formula": "Ba2PCl", "space_group": "R-3m", "property": "electric field gradients and quadrupole couplings", "method": {"name": "r²SCAN+rVV10", "program": "dft", "known_error": "In our tests on 74 crystals, 83 quadrupole couplings of various elements lay typically 10% from the measured ones, and within 25% four times in five, though small ones can be far off."}, "notes": ["The gradients are for atoms at rest. Vzz is the tensor's principal value of largest size. A coupling is the size of eQVzz/h, for the isotope's tabulated quadrupole moment Q (Stone, IAEA, INDC(NDS)-0833, 2021).", "The remaining notes are on the crystal's structure and ground state.", "The gap in r²SCAN+rVV10 is typically 20 to 30% too narrow, by our tests."], "structure": {"cell": {"a": 4.644, "c": 22.351}, "sites": [["Ba", "6c", 0, 0, 0.2579], ["P", "3a", 0, 0, 0], ["Cl", "3b", 0, 0, 0.5]], "relaxed_in": "r²SCAN+rVV10", "starting_structure": "a measured one from the Crystallography Open Database"}, "values": {"sites": {"Ba": {"Vzz_1e21_V_per_m2": 5.13, "asymmetry": 0.0, "isotope": "137Ba", "quadrupole_coupling_size_MHz": 29.3, "highest_NQR_line_MHz": 14.6}, "P": {"Vzz_1e21_V_per_m2": 1.39, "asymmetry": 0.0}, "Cl": {"Vzz_1e21_V_per_m2": -1.39, "asymmetry": 0.0, "Vzz_axis": "along c", "isotope": "35Cl", "quadrupole_coupling_size_MHz": 2.74, "highest_NQR_line_MHz": 1.37}}}, "ground_state": {"method": "r²SCAN+rVV10", "program": "dft", "energy_above_hull_meV_per_atom": 0, "magnetic_order": "none"}, "notes_on_the_results": {"notes": ["By Löwdin's projections, Cl's p orbital along the axis of Vzz holds 1.83 electrons, and the two across it 1.83 each on average. These counts move charge from anions to cations, so they compare only between sites with like neighbours, and to about 0.03 electron. In our tests an imbalance of under 0.2 electron followed the gradient poorly."]}, "run_times": {"this_property": ["r²SCAN+rVV10 single point with electric field gradients (4 atoms, 256 k-points): 8 s on 4 vCPUs (AMD EPYC).", "r²SCAN+rVV10 single point (4 atoms, 256 k-points): 12 s on 4 vCPUs (AMD EPYC).", "Together these used 80 vCPU-seconds."]}}